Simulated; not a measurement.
{"formula": "La3Ag3Zn8", "space_group": "Immm", "property": "plasma frequency and Fermi velocity", "method": {"name": "r²SCAN", "program": "The DFT code and BoltzTraP2 26.3.1", "known_error": "In our tests on 28 metals, its plasma frequencies missed the measured ones by 13% in the median and were mostly too high, most of all in the magnets Fe and FeSn, at 1.7 and 2.6 times the measured."}, "notes": ["BoltzTraP2 interpolated the bands from 2349 irreducible k-points. The sums over the Fermi surface are at 300 K, without spin–orbit coupling. The plasma frequency is Drude's, unscreened. All electrons are taken to have one mean free path λ, which isn't calculated. Correlations that make electrons heavier are left out."], "values": {"plasma_frequency_eV": 3.4, "rms_fermi_velocity_1e5_m_per_s": 4.01, "resistivity_times_mean_free_path_1e-16_ohm_m2": 18.7, "lowest_plasma_frequency_eV": 2.45, "highest_plasma_frequency_eV": 4.27, "resistivity_times_mean_free_path_along_best_axis_1e-16_ohm_m2": 12.5, "resistivity_times_mean_free_path_along_worst_axis_1e-16_ohm_m2": 36.6}, "structure": {"cell": {"a": 4.538, "b": 8.969, "c": 13.684}, "sites": [["La", "2a", 0, 0, 0], ["La", "4i", 0, 0, 0.2995], ["Ag", "2d", 0.5, 0, 0.5], ["Ag", "4h", 0, 0.2089, 0.5], ["Zn", "8l", 0, 0.2802, 0.1362], ["Zn", "8l", 0, 0.359, 0.3329]], "relaxed_in": "r²SCAN", "starting_structure": "a calculated one from the Open Quantum Materials Database"}, "ground_state": {"method": "r²SCAN", "program": "dft", "energy_above_hull_meV_per_atom": 10, "magnetic_order": "none"}, "notes_on_the_results": {"notes": ["The plasma frequency is 4.27 eV along a, 3.24 along c and 2.45 along b, with a root mean square of 3.40. On their own k-mesh, these sums have 0.55 states per eV and atom at the Fermi level.", "The resistivity times λ is 12.5 × 10⁻¹⁶ Ω m² along a, 18.8 along c and 36.6 along b, with a harmonic mean of 18.7."]}, "run_times": {"this_property": ["r²SCAN single point with band energies, 10 runs (14 atoms, 144 k-points): from 12 s (bands at 54 k-points) to 75 s (bands at 1,175 k-points) on 16 vCPUs (AMD EPYC), summing to 7.4 min.", "BoltzTraP2, band interpolation and Boltzmann transport, 5 runs (14 atoms): from 3 s (8 bands, 54 irreducible k-points) to 37 s (9 bands, 2,349 irreducible k-points) on 4 vCPUs (AMD EPYC), summing to 53 s.", "Together these used 2.0 vCPU-hours."]}}